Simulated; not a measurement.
{"formula": "Ba2IrSnN", "space_group": "P4/mmm", "property": "band gap", "method": {"name": "HSE06, without phonons or spin–orbit coupling", "program": "dft", "known_error": "In our tests HSE06 closed several narrow gaps, of up to 0.3 eV, and an optical one of 0.75 eV. A zero can also be false where the real crystal has a lower symmetry."}, "notes": ["The calculation keeps the crystal's symmetry, so it could miss a gap that needs orbitals or charges to order, or atoms to pair."], "structure": {"cell": {"a": 6.019, "c": 3.725}, "sites": [["Ba", "2e", 0, 0.5, 0.5], ["Ir", "1a", 0, 0, 0], ["Sn", "1c", 0.5, 0.5, 0], ["N", "1b", 0, 0, 0.5]], "relaxed_in": "r²SCAN+rVV10", "starting_structure": "a calculated one from the Alexandria database"}, "values": {"band_gap_eV": 0.0, "band_gap_with_spin_orbit_eV": null}, "ground_state": {"method": "r²SCAN+rVV10", "program": "dft", "energy_above_hull_meV_per_atom": 145, "band_gap_eV": 0.0, "band_gap_with_spin_orbit_eV": 0.0, "magnetic_order": "none"}, "notes_on_the_results": {"notes": ["HSE06 with spin–orbit coupling wasn't run, since so plain a metal would have no gap with it either."]}, "run_times": {"this_property": ["HSE06 single point with band energies (5 atoms, 175 k-points, bands at 10 k-points): 32 s on 16 vCPUs (Intel Xeon).", "HSE06 single point (5 atoms, 175 k-points): 22 s on 16 vCPUs (Intel Xeon).", "Together these used 14 vCPU-minutes."]}}